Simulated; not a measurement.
{"step": "Ru(C2H5)Cp(CO)2* → Ru(C2H4)Cp(CO)2* + H*", "covered_by": "(Cp)*, 3 in the cell, or 1.8 a nm²", "abbreviations": {"Cp": "cyclopentadienyl, C5H5"}, "face": "Ru(10-15)", "about": "Part of a network of reactions for the thermal atomic layer deposition of Ru on itself. The slab was cut from the crystal at rev-vdW-DF2's lattice (a = 2.711, c = 4.276 Å), and is 7.2 Å thick, with its lowest 50% of atoms held. It has narrow (0001) terraces, between steps of both close-packed sorts. In rev-vdW-DF2's tests of this slab with Cl, CO and an adatom, a finer k-mesh than the energies' moved an energy of adsorption by up to 0.01 eV (0.6%), a wider cell (where the site was the same) by 0.01 eV (0.6%), and more held layers by 0.13 eV (7.0%), where the percentages are of those energies' mean size.", "method": "Plane-wave PAW DFT in our DFT code. rev-vdW-DF2 made the structures and vibrations, from starts that learned potentials proposed, and r²SCAN+rVV10, optB88-vdW and RPBE are single points on those structures. optB88-vdW is close kin to rev-vdW-DF2, so their agreement shows little. RPBE has no dispersion, so it binds large fragments too weakly, to the slab and to each other. A star marks what is adsorbed. Energies are electronic, with no zero-point energy unless they say so. PET-MAD ran with D3 dispersion. The slab is Ru100, with its lowest 50 atoms held, in a cell of 1.69 nm² by 25 Å, with a dipole correction. Its k-mesh is 2×2 shifted for structures and 2×2 shifted for energies, which are extrapolated from a Gaussian smearing of 0.2 eV. Each energy had a search for lower electronic states. rev-vdW-DF2's also tested for a magnet, and the other methods have spin only where it found one. In a bond or a structure the slab's atoms are marked (s) and the layer's (l), and z is from the slab's highest atom under the layer alone. Atoms count as bonded within 1.22 times the sum of their covalent radii plus 0.1 Å, and hollows of different stacking aren't told apart. Wavenumbers are with the slab held still, so by the reduced mass the stretch of a bond to one of its atoms is too low, by up to about half where that atom is much the lighter. The layer is held still too, so the stretch of a heavy atom's bond to one of its light atoms can be several times too low. The layer's copies are spectators, and whatever the equation names is added to them. Every structure has that same count, which stay whole on the slab but are arranged anew, and its energy is taken against the layer alone, as its own search arranged it, which needn't be the lowest way. What is added can squeeze the spectators into the rest of a small cell, which can cost more than on a wide face at this coverage. Only a metal atom that is added, bare or in a complex, may bond to spectators, and not if one of its ligands is their like. Any other bond to one counts as another species, and so as another step. Whether such a layer would form, or last at a process's temperature, isn't tested here. Each reactant and product is at its lowest found, in a cell of its own with the whole layer. But Ru(C2H5)Cp(CO)2* was sought by landing the free molecule, so a lower form may lie behind a barrier. A path may pass through such a form, and the values still count from the given one.", "the_layer_alone_in_rev-vdW-DF2": {"copies_by_their_bonds": {"C to 1 Ru (×4); C to 2 Ru": 2, "C to 1 Ru (×5)": 1}}, "search": "The learned potential PET-MAD began 18 scans and 40 guesses with the bonds half made, tried tops in 112 further arrangements of the spectators, and refined the lowest. Another search began from a low pose of Ru(C2H5)Cp(CO)2* that DFT had relaxed, and DFT also tried pulling that apart. DFT tried only the lowest few paths, and a lower one may exist. Moves between sites, of the spectators too, are taken to be faster than the step.", "known_errors": ["Against 15 barriers of small molecules on Ru, Rh, Ir and NiAl, derived from measurements (three are those of functionals that match molecular beams, one of them RPBE), the mean absolute error was 0.41 eV (46% of the mean size) in rev-vdW-DF2, 0.50 (55%) in r²SCAN+rVV10, 0.35 (39%) in optB88-vdW and 0.16 (18%) in RPBE. On average rev-vdW-DF2 put the 7 from the gas 0.56 eV (77%) too low, the 5 splittings on the surface 0.29 eV (31%) too low and the 3 recombinations 0.28 eV (22%) too high. In rev-vdW-DF2, 29 differences between them of over 0.2 eV (0.87 on average) were 58% off, and 86% had the right sign. So rev-vdW-DF2 missed our pass mark (0.2 eV and 25%, with differences under 50% off and 85% right in sign). RPBE met it. Trends between faces are barely tested. No measured case had a halogen, a precursor or a large ligand, or was on Mo or a silicide.", "In all 26 whole reactions that were checked against tabulated enthalpies (of metal halides, carbonyls and RuO₄), all four methods put the way from the gaseous precursor to the film too far uphill, by a mean 1.6 to 1.9 eV a molecule (47% to 57% of the mean size). Their spread doesn't show this error, and how it's shared among the steps is unknown.", "That check is of clean faces. Among spectators only two values were checked, water's binding among O on Ru and CO's barrier to burning among O on Rh (with 0.44 of a layer, against the measured 0.5), and the mean absolute error was 0.18 eV (20% of the mean size) in rev-vdW-DF2, 0.33 (37%) in r²SCAN+rVV10, 0.18 (21%) in optB88-vdW and 0.27 (30%) in RPBE. These are too few for a pass.", "A lower arrangement may exist. A fragment that is no step's reactant has seldom had such a start.", "Of 161 random states and tops on covered faces, a search twice as long from another seed found one lower by over 0.1 eV for 29 (18%), by 1.12 eV at most, and only a higher one for 25. It found one for 1 of the 2 that had none.", "In 14 random cases with no spin in the narrower cells, VASP's r²SCAN+rVV10 gave the saddles' heights over their two ends within 0.008 eV of this program's on average (1.0% of their mean size), and 0.04 eV at worst."], "outcome": "The top is a saddle that was converged on DFT's forces, with a negative curvature along its mode. DFT relaxations from its two sides gave the structures before and after it. Those could stop at 0.05 eV/Å, so either may be a shelf and no true minimum.", "top_above_the_reactants_eV": {"covered": {"r²SCAN+rVV10": 1.04, "optB88-vdW": 1.28, "RPBE": 1.35}}, "top_above_the_free_molecule_eV": {"covered": {"r²SCAN+rVV10": -2.51, "optB88-vdW": -1.91, "RPBE": 0.8, "signs": "differ, but only by RPBE's"}, "clean": {"rev-vdW-DF2": -2.29, "r²SCAN+rVV10": -2.82, "optB88-vdW": -2.09, "RPBE": 0.53}}, "rise_of_the_top_from_the_clean_face_eV": {"r²SCAN+rVV10": 0.31, "optB88-vdW": 0.18, "RPBE": 0.27, "signs": "agree"}, "entrance": "PET-MAD pressed the molecule through the layer onto the slab and lifted it off in several ways, and DFT relaxed only the highest point of the lowest one or two, with the height of its centre held and springs that keep its bonds from stretching far, which can raise it. A point whose layer then moved by over 0.8 Å is passed over, so the easiest way in may be lower. It lay 3.8 Å from the slab, and at -0.28 eV against the free molecule in rev-vdW-DF2. So no clear barrier over the gas was seen, but the potential may hide one further in.", "rates": {"about": "By transition-state theory, at kT/h over the highest in free energy of the top and the two sides, with no tunnelling, diffusion or count of equivalent paths. Where two fragments meet, a constant is per site, and is to be multiplied by both coverages. The adsorbate's atoms vibrate harmonically on a rigid slab, with imaginary modes and those under 50 cm⁻¹ raised to that, which understates the entropy of what is loosely bound. They leave out the layer's own vibrations and the entropy of its arrangements. The products apart have no energy here, so no rise to them is counted.", "°C": [200, 300, 400], "forward": {"rev-vdW-DF2_zero_point_change_to_the_top_eV": -0.16, "rev-vdW-DF2_prefactor_over_the_top_at_300_°C_per_s": "1.4e+12", "log10_rate_constant_per_s": {"rev-vdW-DF2": [1.7, 3.5, 4.9], "r²SCAN+rVV10": [2.7, 4.4, 5.6], "optB88-vdW": [0.1, 2.2, 3.8], "RPBE": [-0.6, 1.7, 3.3], "range": [3.3, 2.7, 2.3], "range_without_RPBE": [2.6, 2.2, 1.8]}}, "from_the_gas": {"about": "Of an ideal gas that is trapped at every collision, and then either leaves or takes this step, on 15 sites a nm². It assumes a free way to where the path begins, which may be a ready hole in the layer, so the real chance may be orders of magnitude lower.", "collisions_per_site_and_s_at_10_Pa": [5100.0, 4600.0, 4300.0], "log10_chance_per_collision_if_the_way_in_is_free": {"rev-vdW-DF2": [0.0, 0.0, 0.0], "r²SCAN+rVV10": [0.0, 0.0, 0.0], "optB88-vdW": [0.0, 0.0, 0.0], "RPBE": [-14.1, -12.8, -11.8], "range": [14.1, 12.8, 11.8], "range_without_RPBE": [0.0, 0.0, 0.0]}}}, "in_rev-vdW-DF2": {"apart": {"Ru(C2H5)Cp(CO)2*": "Ru to 2 Ru; C to 1 Ru (×2); O to 1 Ru", "H*": "H to 3 Ru"}, "along_the_path": {"before": {"eV_against_the_top_on_the_structures_mesh": -0.41, "parting_C5–H6_Å": 1.11, "bonded": "Ru to 2 Ru; C to 2 Ru; O to 1 Ru; C to 1 Ru"}, "top": {"eV_against_the_top_on_the_structures_mesh": 0.0, "parting_C5–H6_Å": 1.4, "bonded": "Ru to 3 Ru; C to 1 Ru (×2); H to 1 Ru; C to 3 Ru; O to 1 Ru"}, "after": {"eV_against_the_top_on_the_structures_mesh": -0.76, "parting_C5–H6_Å": 2.48, "bonded": "Ru to 3 Ru; C to 2 Ru; H to 2 Ru; H to 1 Ru; C to 3 Ru; O to 1 Ru; C to 1 Ru"}}, "at_the_top": {"bonds_to_the_slab_Å": {"Ru1–Ru(s)": [2.75, 2.76, 2.84], "C5–Ru(s)": [2.27], "H6–Ru(s)": [1.75], "C19–Ru(s)": [2.07, 2.28, 2.34], "O20–Ru(s)": [2.24], "C21–Ru(s)": [1.92]}, "own_bonds_Å": {"Ru1–C2": 2.26, "C2–C5": 1.5, "C5–H6": 1.4, "Ru1–C9": 2.27, "Ru1–C11": 2.21, "C9–C11": 1.44, "Ru1–C13": 2.21, "C11–C13": 1.43, "Ru1–C15": 2.26, "C13–C15": 1.44, "Ru1–C17": 2.32, "C9–C17": 1.43, "C15–C17": 1.42, "Ru1–C19": 2.0, "C19–O20": 1.25, "Ru1–C21": 2.28, "C21–O22": 1.19}, "bader_charge_e": -0.9, "bader_charges_e": {"Ru1": 0.62, "C2": -0.12, "C5": -0.14, "C9": -0.12, "C11": -0.09, "C13": -0.09, "C15": -0.09, "C17": -0.08, "C19": 0.4, "O20": -1.11, "C21": 0.68}, "work_function_eV": {"the_layer_alone": 3.99, "with_it": 3.68}, "wavenumbers_cm-1": "690i 58 75 81 86 105 117 137 151 156 170 185 219 278 286 315 337 352 378 387 408 409 439 474 547 563 578 625 693 799 808 811 815 833 850 896 907 988 1005 1010 1029 1043 1053 1093 1103 1109 1217 1244 1340 1343 1378 1396 1404 1411 1412 1651 1742 2852 2950 2966 3040 3097 3116 3135 3148 3171", "to_the_nearest_spectators_Å": ["H7–H(l) 2.04", "O20–H(l) 2.41", "C21–H(l) 2.46"]}}, "notes": ["Ru(C2H5)Cp(CO)2* is bound differently on the clean face (Ru to 4 Ru; C to 1 Ru (×4); O to 1 Ru (×2); C to 3 Ru), so the two faces' values are of unlike states."], "run_times": ["a search for a fragment's layers with the learned potential PET-MAD (200 atoms): 5,025 s on 16 vCPUs (AMD EPYC).", "anneals by molecular dynamics, and relaxations with a learned potential, and not DFT (130 atoms): 131 s on one shared H100.", "relaxations with a learned potential, and not DFT (130 atoms): 1 s on one shared H100.", "rev-vdW-DF2 relaxation of a slab in our DFT code, 4 runs (130 atoms): 871 to 1,435 s each on 16 vCPUs (AMD EPYC).", "rev-vdW-DF2 single point on a slab in our DFT code, with a search for lower electronic states, 3 runs (130 to 152 atoms): 138 to 899 s each on 16 vCPUs (AMD EPYC, Intel Xeon).", "a search for a fragment's poses with the learned potential PET-MAD (122 atoms): 2,779 s on 16 vCPUs (AMD EPYC).", "a search for a step's saddles with the learned potential PET-MAD, 3 runs (122 to 152 atoms): 2,142 to 4,741 s each on 16 vCPUs (AMD EPYC, Intel Xeon).", "a search for a fragment's poses among spectators with the learned potential PET-MAD (152 atoms): 1,951 s on 16 vCPUs (Intel Xeon).", "rev-vdW-DF2 search for a saddle and its ends in our DFT code, with the learned potential PET-MAD choosing the steps, 3 runs (152 atoms): 5,937 to 20,234 s each on 16 vCPUs (AMD EPYC, Intel Xeon).", "r²SCAN+rVV10 single point on a slab in our DFT code, with a search for lower electronic states, 2 runs (130 to 152 atoms): 363 to 471 s each on 16 vCPUs (AMD EPYC, Intel Xeon).", "optB88-vdW single point on a slab in our DFT code, with a search for lower electronic states, 2 runs (130 to 152 atoms): 110 to 175 s each on 16 vCPUs (AMD EPYC, Intel Xeon).", "RPBE single point on a slab in our DFT code, with a search for lower electronic states, 2 runs (130 to 152 atoms): 57 to 96 s each on 16 vCPUs (AMD EPYC).", "rev-vdW-DF2 force constants of an adsorbate by finite differences in our DFT code, 4 runs (152 atoms): 1,270 to 2,084 s each on 16 vCPUs (AMD EPYC, Intel Xeon)."]}